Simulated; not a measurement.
{"formula": "Ba2NiTe3O12", "space_group": "R-3m", "property": "relaxed structure and formation energy", "method": {"name": "r²SCAN+U (U = 2.4 eV on Ni)", "program": "our DFT code", "known_error": "On oxides and halides with a U in our tests, it missed measured formation enthalpies by 0.03 eV per atom and volumes by 1% on average. Its competing phases and elements may have used any of our builds. Put on one zero, their energies agreed within 0.13 meV per atom in nine of ten, but about one magnetic run in fifty ended in another state."}, "notes": ["The values with spin–orbit coupling rest on a further run, with no atom moved and the spins started along c. All the others leave it out. In our tests on six compounds, our DFT code and VASP differed by 0.01 eV per atom on average in the coupling's effect on the formation energy.", "The hull is built from a list of measured and predicted phases of these elements, in the same method. Most of those were relaxed by a learned potential and then loosely by DFT, which in a few left the potential's cell as it was.", "The energies of the metals with a U, and of O₂, F₂ and Cl₂, each have a shift that is fitted to measured formation enthalpies.", "A label such as O1 counts that element's sites, in the structure's order.", "The formation energy is relative to bcc Ba, Ni's fitted energy, trigonal Te and O₂'s fitted energy.", "Our list of phases has no other structure of this formula, so none was compared.", "Its gap is called direct or indirect in the zone of the magnetic cell, which is twice as large as the crystal's primitive cell and folds its bands.", "In our tests on oxides of divalent Mn or Ni, the gap in r²SCAN with a U was mostly too narrow, by up to 1.8 eV.", "r²SCAN+U can choose the wrong magnetic order, or give one to a crystal that really has none."], "caution": "Some of these results are doubtful; see the notes after them.", "values": {"formation_energy_eV_per_atom": -1.719, "energy_above_hull_meV_per_atom": 52, "band_gap_eV": 1.93, "gap_is_direct": true, "least_direct_gap_eV": 1.93, "density_g_per_cm3": 5.81, "volume_Å3_per_atom": 14.41, "magnetic_order": "antiferromagnetic", "kind_of_order_is_decided_in_this_method": false, "net_moment_μB_per_formula_unit": 0.0, "formation_energy_with_spin_orbit_eV_per_atom": -1.707, "band_gap_with_spin_orbit_eV": 1.93, "dimensions_of_bonding": 3, "is_polar": false, "nearest_neighbours_Å": {"Te–O": 1.85, "Ni–O": 2.04, "Ba–O": 2.8}, "neighbours": {"Ba": "9 O (3 at 2.80 and 6 at 3.26 Å) [9 more O at 3.71 to 3.82 Å]", "Ni": "6 O at 2.04 Å [NiO₆ octahedron, angles 82 to 98°]", "Te": "6 O (2 at 1.85 and 4 at 1.96 Å) [TeO₆ octahedron, angles 85 to 95°]", "O1": "2 Te at 1.96 Å (136° apart) and 2 Ba at 3.26 Å", "O2": "1 Te at 1.85 Å, 1 Ni at 2.04 Å (Te–O–Ni 130°) and 1 Ba at 2.80 Å"}, "lowest_mixture_of_other_formulas": [{"formula": "BaTeO4", "space_group": "Pbcn", "share_of_atoms": 0.667, "formation_energy_eV_per_atom": -2.047, "structure_is_from": "the Materials Project"}, {"formula": "NiTeO4", "space_group": "P2_1/c", "share_of_atoms": 0.333, "formation_energy_eV_per_atom": -1.219, "structure_is_from": "the Materials Project"}], "energy_above_that_mixture_meV_per_atom": 52}, "structure": {"cell": {"a": 7.278, "c": 16.966}, "sites": [["Ba", "6c", 0, 0, 0.356], ["Ni", "3a", 0, 0, 0], ["Te", "9d", 0.5, 0, 0.5], ["O", "18h", 0.1315, 0.8685, 0.1904], ["O", "18h", 0.1406, 0.8594, 0.9409]], "relaxed_in": "r²SCAN+U (U = 2.4 eV on Ni)", "before_relaxation": {"source": "a calculated one from the Alexandria database", "space_group": "R-3m", "cell": {"a": 7.384, "c": 17.142}, "sites": [["Ba", "6c", 0, 0, 0.3508], ["Ni", "3a", 0, 0, 0], ["Te", "9d", 0.5, 0, 0.5], ["O", "18h", 0.131, 0.869, 0.1935], ["O", "18h", 0.1391, 0.8609, 0.9411]]}}, "notes_on_the_results": {"notes": ["A learned potential took the relaxation's first steps, and DFT finished it. Its relaxation looked for no distortion of lower symmetry, except any that an order of spins or orbitals brings. A separate calculation of its harmonic phonons, in the same method, gave an imaginary mode. That may mean that the crystal would distort at 0 K, but in a metal or a magnet it can also be only an error of that calculation. These values are for the structure as given.", "Through its 9 O, Ba shares faces with 3 Te, edges with 3 Ba, and corners with 3 Ni and 6 Te. Through its 6 O, Ni shares corners with 6 Ba and 6 Te. Through its 6 O, Te shares faces with 2 Ba, and corners with 4 Ba, 2 Ni and 4 Te (Te–O–Te 136°).", "The relaxed crystal is itself among the listed phases, one from Alexandria.", "The magnetic order is undecided, since the lowest states are too close to rank with confidence. The spins lie 7.0 Å or more apart and hardly couple, so they would be paramagnetic at all but the lowest temperatures.", "The gap depends on the order: in r²SCAN+U and on the same k-points, another state, with a net moment of 2.0 μB per formula unit, has a gap that is 0.10 eV narrower.", "Occupations of the d shells' natural orbitals, out of 1 for each spin, with U = 2.4 eV on Ni: Ni, majority 1.00 × 2, 0.99 × 3 and minority 0.99 × 3, 0.14 × 2."]}, "run_times": {"relaxation_and_ground_state": ["The learned potential PET-OMat, first guess at the structure, which DFT may not use (18 atoms): 8 s on 4 vCPUs (AMD EPYC).", "Our DFT code, r²SCAN+U single point, 7 runs: from 10 s (18 atoms, 50 k-points, light settings) to 23 s (36 atoms, 25 k-points, spin-polarised, light settings) on 4 vCPUs, summing to 2.0 min.", "Our DFT code, r²SCAN+U single point, 3 runs (36 atoms, spin-polarised): from 13 s (32 k-points, light settings) to 43 s (108 k-points) on 16 vCPUs (AMD EPYC), summing to 73 s.", "Our DFT code, r²SCAN+U relaxation (18 atoms, 50 k-points, spin-polarised, 7 steps): 21 s on 4 vCPUs (AMD EPYC 9R45).", "Our DFT code, r²SCAN+U single point with band energies (36 atoms, 108 k-points, bands at 54 k-points, spin-polarised): 5 s on one H100 GPU.", "Our DFT code, r²SCAN+U single point with band energies, 2 runs (36 atoms, spin-polarised): 35 s (15 k-points, bands at 8 k-points) and 79 s (108 k-points, bands at 5 k-points) on 4 vCPUs.", "Our DFT code, r²SCAN+U+SOC single point with band energies (36 atoms, 15 k-points, bands at 8 k-points): 13 min on 4 vCPUs (AMD EPYC 9R45).", "Together these used 89 vCPU-minutes and 5 s of an H100."]}}